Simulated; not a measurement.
{"series": "Ni in the voids of amorphous mononitrides", "what_changes": "the metal", "about": "These values are gathered from the members' own records, and the series may have further members that aren't given here. A pair of members is compared in the methods that have both. The methods disagree on it if two put it in opposite orders, each by more than any stated margin, and it's otherwise too close to tell if one is within that margin. Signs are counted likewise. A percentage is null where the mean size is within the margin. Agreement between methods doesn't show that they're right.", "quantities": [{"quantity": "the mean solution energy of an extra atom that was put into a void, against its element, in eV", "methods_and_checks": ["Plane-wave PAW DFT, on paths that a learned potential proposed, in cells of 100 to 120 atoms that learned potentials quenched. The other methods are single points on them, and PBEsol's and RPBE's are scaled to their own volumes. This missed its check. It rests on three loose measurements of Cu's activation energy, with a mark of 25% on average. The last probably includes the energy of solution, and our mean top over the element is 58% under it. We found no value that we could use for amorphous Ta–N, Ta–Si–N, Ti–Si–N, W–N or a carbide. In 32 scored cases in metallic glasses the same barrier was on average 53% off, and too low in all. So these single hops' barriers and rates shouldn't be taken for those of long-range diffusion. No solution energy was checked. Sites differ, so in nitrides and carbides a case's mean solution energy has a standard error of about 0.24 eV (34% of its typical size), and its mean barrier one of 0.23 eV (18%). In other hosts those are 0.16 eV (26%) and 0.18 eV (16%)."]}, {"quantity": "the mean barrier of the lowest single hop that was found from where it came to rest, in eV", "methods_and_checks": ["Plane-wave PAW DFT, on paths that a learned potential proposed, in cells of 100 to 120 atoms that learned potentials quenched. The other methods are single points on them, and PBEsol's and RPBE's are scaled to their own volumes. This missed its check. It rests on three loose measurements of Cu's activation energy, with a mark of 25% on average. The last probably includes the energy of solution, and our mean top over the element is 58% under it. We found no value that we could use for amorphous Ta–N, Ta–Si–N, Ti–Si–N, W–N or a carbide. In 32 scored cases in metallic glasses the same barrier was on average 53% off, and too low in all. So these single hops' barriers and rates shouldn't be taken for those of long-range diffusion. No solution energy was checked. Sites differ, so in nitrides and carbides a case's mean solution energy has a standard error of about 0.24 eV (34% of its typical size), and its mean barrier one of 0.23 eV (18%). In other hosts those are 0.16 eV (26%) and 0.18 eV (16%)."], "members": [{"member": "amorphous TiN"}, {"member": "amorphous VN"}, {"member": "amorphous NbN"}, {"member": "amorphous MoN"}, {"member": "amorphous TaN"}, {"member": "amorphous WN"}]}, {"quantity": "the mean energy at that hop's top, against the guest's element, in eV", "methods_and_checks": ["Plane-wave PAW DFT, on paths that a learned potential proposed, in cells of 100 to 120 atoms that learned potentials quenched. The other methods are single points on them, and PBEsol's and RPBE's are scaled to their own volumes. This missed its check. It rests on three loose measurements of Cu's activation energy, with a mark of 25% on average. The last probably includes the energy of solution, and our mean top over the element is 58% under it. We found no value that we could use for amorphous Ta–N, Ta–Si–N, Ti–Si–N, W–N or a carbide. In 32 scored cases in metallic glasses the same barrier was on average 53% off, and too low in all. So these single hops' barriers and rates shouldn't be taken for those of long-range diffusion. No solution energy was checked. Sites differ, so in nitrides and carbides a case's mean solution energy has a standard error of about 0.24 eV (34% of its typical size), and its mean barrier one of 0.23 eV (18%). In other hosts those are 0.16 eV (26%) and 0.18 eV (16%)."], "members": [{"member": "amorphous TiN"}, {"member": "amorphous VN"}, {"member": "amorphous NbN"}, {"member": "amorphous MoN"}, {"member": "amorphous TaN"}, {"member": "amorphous WN"}]}]}